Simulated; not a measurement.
{"formula": "Sc6FeSb2", "space_group": "P-62m", "property": "magnetic ordering temperature, exchange couplings and magnons", "method": {"name": "r²SCAN linear response, with a classical Monte Carlo", "program": "The DFT code and UppASD 6.0.2"}, "notes": ["The spins are turned slightly, with all the electrons free to relax, and the energy is mapped on E = −Σ J e·e over pairs of unit vectors, so a positive J favours parallel spins.", "The Curie–Weiss temperature is much rougher than an ordering temperature, and can have the wrong sign where couplings compete.", "A coupling's neighbours are the number of such pairs that an atom of its first site has, on average.", "An element's sites are numbered as they come in the structure.", "The values leave out spin–orbit coupling.", "The remaining notes are on the crystal's structure and ground state.", "r²SCAN puts the magnetic metals Cr, Fe and Co too low in energy beside many of their compounds, so one that has been made can seem unstable, most of all where that element is among its competing phases.", "r²SCAN can give a metal moments that are too large, or that the real one lacks, and can choose the wrong order."], "caution": "Some of these results are doubtful; see the notes after them.", "values": {"curie_temperature_K": 177, "mean_field_temperature_K": 242, "curie_weiss_temperature_K": 242, "model_keeps_the_order": true, "magnon_bandwidth_meV": 93, "mean_spins_by_hirshfeld_partitioning_μB": {"Fe": 2.18}, "chief_couplings": [{"pair": "Fe–Fe", "distance_Å": 3.95, "neighbours": 2, "J_meV": 12.9}, {"pair": "Fe–Fe", "distance_Å": 7.9, "neighbours": 2, "J_meV": 5.8}, {"pair": "Fe–Fe", "distance_Å": 8.6, "neighbours": 12, "J_meV": 2.1}, {"pair": "Fe–Fe", "distance_Å": 10.99, "neighbours": 12, "J_meV": 0.26}, {"pair": "Fe–Fe", "distance_Å": 11.84, "neighbours": 2, "J_meV": 1.1}]}, "structure": {"cell": {"a": 7.645, "c": 3.948}, "sites": [["Sc", "3f", 0.3917, 0, 0], ["Sc", "3g", 0.7637, 0, 0.5], ["Fe", "1a", 0, 0, 0], ["Sb", "2d", "1/3", "2/3", 0.5]], "relaxed_in": "r²SCAN", "starting_structure": "a measured one from the Crystallography Open Database"}, "ground_state": {"method": "r²SCAN", "program": "dft", "energy_above_hull_meV_per_atom": 19, "magnetic_order": "ferromagnetic"}, "notes_on_the_results": {"notes": ["In this calculation it is a metal. The moments on Sc1 (0.11 μB) and Sc2 (0.35 μB) count as induced, and not as spins. Induced moments are by Hirshfeld's partitioning. The spins of Fe are given the atoms' own moments, by Hirshfeld's partitioning, since the DFT code's figure for the moment that turns with each is much smaller, or of the other sign. The magnons depend on that choice, and are rough.", "All of one atom's couplings add up to: Fe +62.4 meV. The model fades them out between 12 and 24 Å, and each sum is of the faded ones, though the chief couplings are given whole.", "In the model this order is stable against every small turn, so no spiral, canting or other order lies lower.", "The magnons are from linear spin-wave theory without anisotropy, and the stiffness D of ħω = Dq² is 810 meV Å², the geometric mean of three principal values that run from 490 to 2200. That is an exchange stiffness A of 1.3 pJ/m. The stiffness is for the crystal's own net moment, which is 0.36 times the sum of the model's spins. With the two so far apart, neither stiffness is given as a value. The higher magnons would be broadened by the electrons' spin flips.", "The response is on a k-mesh of 637 points, with a smearing of 0.1 eV.", "A metal's distant couplings converge slowly. In our test on 142 metals of up to 16 atoms, by the force theorem, a k-mesh 1.5 times as fine, with the couplings faded out by 36 Å, changed the mean-field temperature by a median 1%. It changed those stiffnesses and magnon speeds that we would give as values by a median 3%, and one in ten by over 14%, and it reversed the order's stability against small turns in 9 of the metals."]}, "run_times": {"this_property": ["r²SCAN single point (9 atoms, 112 k-points, spin-polarised, light settings): 26 s on 4 vCPUs (Intel Xeon).", "r²SCAN single point with exchange couplings (9 atoms, 637 k-points, spin-polarised): 6.2 min on 16 vCPUs (Intel Xeon).", "UppASD, classical Heisenberg Monte Carlo temperature scan with the model's ground state and spin waves (1 spin and 150 couplings per cell, supercells of some thousands of spins): 4.2 min on 2 vCPUs (AMD EPYC).", "Together these used 1.8 vCPU-hours."]}}